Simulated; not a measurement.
{"formula": "SrCuSi2", "space_group": "P2_1/m", "property": "electric field gradients and quadrupole couplings", "method": {"name": "r²SCAN", "program": "dft", "known_error": "In our tests on 74 crystals, 83 quadrupole couplings of various elements lay typically 10% from the measured ones, and within 25% four times in five, though small ones can be far off."}, "notes": ["The gradients are for atoms at rest. Vzz is the tensor's principal value of largest size. A coupling is the size of eQVzz/h, for the isotope's tabulated quadrupole moment Q (Stone, IAEA, INDC(NDS)-0833, 2021). A site's number counts its element's sites in the structure's order."], "caution": "Some of these results are doubtful; see the notes after them.", "values": {"sites": {"Sr": {"Vzz_1e21_V_per_m2": -2.03, "asymmetry": 0.88, "isotope": "87Sr", "quadrupole_coupling_size_MHz": 15.0, "highest_NQR_line_MHz": 2.33}, "Cu": {"Vzz_1e21_V_per_m2": -1.97, "asymmetry": 0.53, "Vzz_axis": "towards a neighbouring Si", "isotope": "63Cu", "quadrupole_coupling_size_MHz": 10.5, "highest_NQR_line_MHz": 5.48}, "Si1": {"Vzz_1e21_V_per_m2": 1.67, "asymmetry": 0.25}, "Si2": {"Vzz_1e21_V_per_m2": -4.41, "asymmetry": 0.35}}}, "structure": {"cell": {"a": 4.394, "b": 3.968, "c": 9.062, "beta": 102.85}, "sites": [["Sr", "2e", 0.0997, 0.25, 0.2103], ["Cu", "2e", 0.3564, 0.25, 0.6468], ["Si", "2e", 0.4635, 0.25, 0.9243], ["Si", "2e", 0.8028, 0.25, 0.5069]], "relaxed_in": "r²SCAN", "starting_structure": "a calculated one from the Alexandria database"}, "ground_state": {"method": "r²SCAN", "program": "dft", "energy_above_hull_meV_per_atom": 57, "magnetic_order": "none"}, "notes_on_the_results": {"notes": ["By Löwdin's projections, Cu's d orbitals hold 9.68 electrons, and dxy + dx²−y² − (dxz + dyz)/2 − dz² is −0.01, with z along the axis of Vzz. These counts move charge from anions to cations, so they compare only between sites with like neighbours, and to about 0.03 electron. A positive imbalance makes Vzz more positive, but uneven p orbitals, which aren't counted, often outweigh it.", "At Sr, Si1 and Si2, a coarser mesh of k-points may change the gradient by up to a quarter, or by 0.04 × 10²¹ V/m² where it is small.", "Where the asymmetry is near 1, Vzz's sign and axis say little."]}, "run_times": {"this_property": ["r²SCAN single point with electric field gradients, 2 runs (8 atoms): 13 s (1,200 k-points) and 25 s (2,592 k-points) on 16 vCPUs (AMD EPYC).", "r²SCAN single point (8 atoms, 594 k-points): 9 s on 16 vCPUs (AMD EPYC).", "Together these used 13 vCPU-minutes."]}}